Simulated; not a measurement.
{"formula": "MgSnO3", "space_group": "R3c", "property": "point defect", "of": {"defect": "Sb on Sn's site"}, "method": {"name": "DD-RSH-CAM supercell at one k-point, with the atoms held where r²SCAN left them after a search in PBEsol, and corrected for its size", "program": "VASP 6.6.1, with our DFT code for the band gap and the permittivities, and pydefect 0.10.1 for the correction", "known_error": "Seventeen donors' levels were 0.19 eV from measured ones on average, but the six deeper than 0.1 eV were 0.4 off and the worst 1.7."}, "notes": ["Charges from +1 to −1 were calculated, in a supercell of 80 atoms whose images lie 10.5 Å apart. There, at one mean-value k-point, away from Γ, VASP relaxed nine defect structures with PBEsol, and then, with r²SCAN, the best at each charge that the defect held. A relaxation stops, often at its first step in the second functional, once it is predicted to gain under 4 meV more in the first or 8 meV in the second, and that gain is counted. One that runs out of steps may have up to 50 meV left. The size correction (after Kumagai and Oba) uses a static permittivity of 9.7 to 12.4 by axis.", "VASP then ran DD-RSH-CAM on four of the defect's structures and on the perfect cell, with the atoms held. Those are the states that were stable in r²SCAN or might become so, and the hybrid hasn't tested any other charge. The valence-band top is the perfect cell's highest level, moved by r²SCAN's step from its k-point to the true top, and the gap of 5.6 eV is DD-RSH-CAM's by our DFT code. These values leave out spin–orbit coupling, which hardly changes the ground state's gap. DD-RSH-CAM's share of exact exchange falls from 100% at short range to 27% at long range, which is the inverse of the crystal's electronic permittivity, and is half way between at 0.3 Å.", "Only the nearest neighbours are listed, so longer bonds may be left out.", "In our tests on nine oxides of Zn, Cd or main-group metals, DD-RSH-CAM's gap was always wider than the measured one, by 0.7 eV on average. So this gap may be too wide, and levels may lie nearer one edge or both than is given.", "The remaining notes are on the crystal's structure and ground state.", "The gap in r²SCAN is typically 20 to 30% too narrow, by our tests."], "caution": "Some of these results are doubtful; see the notes after them.", "structure": {"cell": {"a": 5.238, "c": 14.04}, "sites": [["Mg", "6a", 0, 0, 0], ["Sn", "6a", 0, 0, 0.2091], ["O", "18b", 0.0355, 0.3635, 0.2741]], "relaxed_in": "r²SCAN", "starting_structure": "a calculated one from the Alexandria database"}, "values": {"host_band_gap_eV": 5.56, "stable_charges": [1, 0], "further_charges_may_be_stable": true, "transition_levels": [{"charges": "+1/0", "above_valence_band_eV": null, "below_conduction_band_eV": null}]}, "ground_state": {"method": "r²SCAN", "program": "our DFT code", "energy_above_hull_meV_per_atom": 6, "magnetic_order": "none"}, "notes_on_the_results": {"notes": ["As the Fermi level rises through the gap, the defect's charge goes from +1 to 0. (+1/0) isn't settled: at a charge of 0, the study in r²SCAN, with self-interaction taken out, traps its electron, and the hybrid binds it less than that study does, and by under 0.6 eV if at all, on a structure from that study. It isn't known whether the defect can turn negative.", "Counting from the valence-band top, the study from r²SCAN's energies, in HSE06's gap of 4.1 eV, has (+1/0) at 3.77 eV. That puts (+1/0) 0.38 eV below HSE06's conduction-band bottom. That study's energy at a charge of 0 isn't plain r²SCAN's, whose self-interaction tends to spread a carrier. The trapped electron's energy is taken from its orbital, as calculated in the same structure without that carrier. Not all of that study's levels are settled.", "At a charge of +1, it has 6 O at 1.98 to 2.05 Å, where Sn had 6 O at 2.03 to 2.13 Å.", "At a charge of +1, DD-RSH-CAM leaves a force of 0.8 eV/Å, net of any in the perfect cell, on an atom, so that state might gain up to some tenths of an eV by relaxing. With self-interaction taken out, the study in r²SCAN traps an electron 0.38 eV from the conduction-band bottom, at a charge of 0. Methods can differ by half an eV or more on such a carrier, even on one structure.", "These further numbers aren't settled. A state at a charge of 0 isn't counted, since a carrier is bound less than in r²SCAN with its self-interaction taken out. If it is counted, then by DD-RSH-CAM's own states, at +1, 0 and −1, (+1/0) lies 0.21 eV inside the conduction band.", "No starting structure put a second electron into the first one's distortion, so a state with two may lie lower than any here, which would deepen its level or add one."]}, "run_times": {"this_property": ["Our DFT code, r²SCAN DFPT permittivity and Born charges with their ground state (10 atoms, 108 k-points, further k-points of its own for the field's response): 30 s on 4 vCPUs (AMD EPYC).", "Our DFT code, RPA@r²SCAN dielectric matrix at one q-point with its ground state (10 atoms, 4 k-points, 998 empty bands, 150 eV screening cutoff): 8 s on 16 vCPUs (AMD EPYC).", "Our DFT code, DD-RSH-CAM single point (10 atoms, 4×4×4 k-mesh): 18 s on 16 vCPUs (AMD EPYC).", "Our DFT code, DD-RSH-CAM's screened stand-in single point with band energies (10 atoms, 4×4×4 k-mesh, bands at 2 k-points): 31 s on 16 vCPUs (AMD EPYC).", "Our DFT code, r²SCAN single point (10 atoms, 108 k-points): 7 s on 4 vCPUs (AMD EPYC).", "Our DFT code, HSE06 single point with band energies (10 atoms, 4×4×4 k-mesh, bands at 2 k-points): 19 s on 16 vCPUs (AMD EPYC).", "Our DFT code, r²SCAN single point with band energies (10 atoms, 196 k-points, bands at 4 k-points): 9 s on 4 vCPUs (AMD EPYC).", "Our DFT code, r²SCAN DFPT Γ-point phonons, permittivity and Born charges with their ground state (10 atoms, 108 k-points, further k-points of its own for the field's response): 22 s on 16 vCPUs (AMD EPYC).", "pydefect, finite-size charge corrections, 14 runs: 2 to 3 s each on 4 vCPUs, summing to 29 s.", "Its runs, timed or not, include those on the perfect crystal, and the semilocal search for the defect's structures."]}}